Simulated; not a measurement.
{"formula": "La2MgNi4As3", "space_group": "P-4m2", "property": "optical response and colour of a metal", "method": {"name": "r²SCAN", "program": "dft", "known_error": "In our tests on 21 metals, its reflectance near 633 nm missed the measured one by 4 percentage points in the median, but by 19 to 28 in copper, TiN and AuAl₂, and in an earlier test by 38 in VN."}, "notes": ["The spectrum is that of independent particles, without local fields or spin–orbit coupling. The free electrons' damping isn't calculated, but taken as 0.1 eV. The transitions between bands are smeared by 0.1 eV, and their lifetimes, which would smooth peaks and dips, are left out.", "A reflectance is a flat surface's at normal incidence, and the colour is that of its mirror reflection in daylight. They and ε are means over polarisations. The film is free-standing and has that mean ε, and the sunlight is AM1.5G. The sphere is far smaller than the wavelength, and a value for a range is a mean over photon energy.", "r²SCAN misplaces the f levels of La, so the transitions from or to them are unreliable.", "The lowest plasmon is taken as the first energy at which ε₁ rises through zero with an ε₂ under 2, or under 5 if that zero is sharp. The strongest peak of energy loss can lie far higher. Over 8 eV ε₁ often grazes zero, so the plasmon can be many eV wide, and another zero could have counted. Its energy hasn't been tested against measurement."], "values": {"unscreened_plasma_energy_of_free_electrons_eV": 3.29, "least_unscreened_plasma_energy_over_polarisations_eV": 2.8, "polarisation_of_plasmon_and_onset": "across c", "lowest_plasmon_eV": 15.21, "interband_onset_eV": null, "reflectance_percent": {"450 nm": 45, "550 nm": 47, "633 nm": 45, "650 nm": 44}, "permittivity_at_633_nm": {"ε1": 5.1, "ε2": 15}, "interband_ε2": {"0.5 eV": 59, "0.75 eV": 27, "1 eV": 20, "1.25 eV": 18, "1.5 eV": 13, "2 eV": 15, "3 eV": 8.9, "5 eV": 8.0}, "colour_CIELAB": {"L*": 74, "a*": -2, "b*": 3, "C*": 3}, "sunlight_absorbed_by_an_opaque_piece_percent": 50, "daylight_through_a_10_nm_film_percent": 29, "width_of_hyperbolic_range_eV": 0.0, "absorption_of_a_small_sphere_in_water_um2_per_um3": {"400 to 700 nm": 18, "700 to 1350 nm": 7.8}, "mean_interband_ε2_from_800_to_2500_nm": 24}, "structure": {"cell": {"a": 4.149, "c": 9.993}, "sites": [["La", "2g", 0, 0.5, 0.2638], ["Mg", "1a", 0, 0, 0], ["Ni", "1c", 0.5, 0.5, 0.5], ["Ni", "1d", 0, 0, 0.5], ["Ni", "2g", 0, 0.5, 0.8623], ["As", "1b", 0.5, 0.5, 0], ["As", "2g", 0, 0.5, 0.6256]], "relaxed_in": "r²SCAN", "starting_structure": "a calculated one from the Alexandria database"}, "ground_state": {"method": "r²SCAN", "program": "dft", "energy_above_hull_meV_per_atom": 91, "magnetic_order": "none"}, "notes_on_the_results": {"notes": ["The free electrons' plasma energy is 3.29 eV (3.5 across c and 2.8 along c). The plasmon is given for light polarised across c, where the crystal conducts best. That polarisation's ε₁ first rises through zero at 1.11 eV, but with an ε₂ of 14 that is too damped to count as a plasmon. The lowest zero that is sharp, or has little loss, is the plasmon at 15.21 eV.", "Up to 8 eV, the mean ε₂ of the transitions between bands has a local peak of 9.8 at 6.0 eV. For light polarised across c, the ε₂ of the transitions between bands is already over 1 at 0.3 eV, the lowest energy that is looked at, so no onset is given. A clear window, in which it stays under 1 just above the plasmon, is looked for only where the plasmon lies under 5 eV.", "At 633 nm, depending on the polarisation, it reflects 46% across c and 43% along c, a contrast of 3 points.", "The absorption of a small sphere of it in water has no strong, clear peak between 0.5 and 5 eV, but rises to 44 μm² per μm³ by 5 eV. The sphere's plasmon needs ε₁ near −3.5 and a small ε₂.", "From 1.11 eV to 1.65 eV, ε₁ is negative for one polarisation and positive for another, and that is the widest of several such stretches. But to count as hyperbolic it has to be larger in size than ε₂ in both, and no such range is 0.05 eV wide. Within that stretch it comes nearest at 1.52 eV, where ε is 5.3 + 14i across c and −5.0 + 12i along c."]}, "run_times": {"this_property": ["r²SCAN single point with independent-particle optics (10 atoms, 384 k-points, 192-point k-mesh for the optics, 173 bands, k·p interpolation between the k-points): 2.5 min on 4 vCPUs (AMD EPYC)."]}}